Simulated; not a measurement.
{"material": "amorphous SiO₂/largely crystalline HfO₂ with an oxide layer of 50% Ag and 50% Tl", "family": "dipole layers between amorphous silica and largely crystalline hafnia", "design": {"dopant": "Ag", "codopant": "Tl", "share": 50}, "added_cations_1e14_per_cm2": {"Ag": 3.63, "Tl": 3.63}, "method": "Learned potentials made this structure. NEP89 quenched the two films, and PET-MAD relaxed them, and then, with every mass set to 25 u, melted the middle of the stack at 5000 K, held it at 3200 K for 4.5 ps, cooled it to 1400 K in 9 ps and then to 100 K, and relaxed it. r²SCAN at 500 eV (PAW, Γ point, dipole correction) then relaxed it for up to 12 steps, towards 0.12 eV/Å. Atoms tagged 0 stayed where the potentials put them, and those tagged 2 moved as one body. The undoped stacks' and crystalline oxides' values were calculated beforehand in the DFT code, with the same PAW files. A threshold shift is the vacuum step of a blank, which is the same stack with a layer of HfO₂, less this stack's.", "check_against_measurements": "This method missed its check: for six elements, differences between mean shifts were 0.32 V off, where 0.25 was allowed and predicting no change gives 0.44. That supports a large change's direction, and not its size. The other quantities are unchecked. No measured shift was compared for Ag. No measured shift was compared for Tl.", "limits": "There is no silicon channel, gate metal or fixed charge, and the layer was put at the interface by hand. The potentials have no explicit long-range electrostatics. PET-MAD's energies favour large dipoles more than r²SCAN's do, so it probably exaggerates differences between layers. The slab's free faces can set its gap. The melt's height is fixed by an assumed volume for each oxide, which the added thickness mostly repeats.", "note": "This is one small glass. Its step scatters from glass to glass by 0.6 to 1.2 V, depending on the layer, so only the mean of many is a prediction. A state's shares are as the DFT code divides it among the atoms, and another division would give other shares.", "zero_of_the_shifts": "The blank only adds HfO₂ to HfO₂, which should shift nothing, yet its vacuum step lies 0.26 ± 0.05 V from that of the stack with no layer, for an unknown cause. So the zero of these shifts is unsure by about that much, and those from the blank were mostly more negative than the measured ones.", "threshold_shift_of_all_cells_V": {"mean": -0.949, "standard_error": 0.081, "cells": 123, "mean_from_the_stack_with_no_layer": -0.672}, "r2SCAN": {"vacuum_step_hafnia_less_silica_eV": 0.183, "slab_gap_eV": 2.627, "highest_filled_state_shares": {"Si": 0.02, "O": 0.48, "Hf": 0.02, "Ag": 0.2, "Tl": 0.28}, "lowest_empty_state_shares": {"Si": 0.01, "O": 0.41, "Hf": 0.11, "Ag": 0.39, "Tl": 0.07}, "threshold_shift_V": -2.096, "largest_force_left_eV_per_angstrom": 0.103, "dopants": {"Ag": {"effective_coordination_number": 2.71, "oxygen_bond_angstrom": 2.261, "share_of_its_oxygens_on_Si": 0.36, "share_of_its_oxygens_on_Hf": 0.82}, "Tl": {"effective_coordination_number": 3.71, "oxygen_bond_angstrom": 2.665, "share_of_its_oxygens_on_Si": 0.81, "share_of_its_oxygens_on_Hf": 0.38}}, "Si_O_Si_bridges": 41, "oxygens_on_one_Si": 14, "O_O_bonds": 0}, "structure_from_the_learned_potentials": {"cell_angstrom": [10.5, 10.5, 29.0], "elements": "Si Si O O O O Si Si O Si Si Si O O Si O O O O O Si Si Si O Si Si O O Si Si O Si O O O O O Si Si O O O O O O O O O O O Si O Si O O O Si O O O Si O O O O O O O O Si Si O O O O O O O O Hf Hf O Hf Hf O O Hf O O Hf Hf O O O Hf O O O O O O O Hf O O Hf Hf Hf Hf O O Hf Hf O O O Hf Hf O O O O O O Hf O O Hf Hf O O O O Hf O O Hf O O O Hf O Hf O Ag O Ag Tl O Ag Tl O Tl O Ag Tl", "tags": "010100010111011111010101011000001110111100011011101101011010000110011010122222112222222112211212121211111112222112212221112122121212211111221111111111111111", "positions_angstrom": [[0.085, 1.847, 6.427], [1.134, 8.326, 9.531], [5.733, 1.923, 9.09], [4.126, 2.797, 12.729], [9.48, 2.924, 5.796], [9.494, 8.159, 6.367], [8.336, 3.964, 6.423], [4.042, 6.022, 18.777], [6.788, 7.422, 6.137], [3.083, 2.644, 11.566], [6.818, 1.179, 10.018], [1.888, 10.196, 11.936], [6.843, 3.628, 5.848], [2.764, 9.588, 13.103], [6.188, 8.704, 10.659], [6.915, 5.482, 15.734], [5.977, 8.797, 12.285], [8.501, 9.48, 13.283], [8.656, 5.58, 6.318], [7.061, 7.794, 14.622], [0.212, 9.227, 6.718], [1.004, 4.203, 13.027], [4.4, 2.756, 8.695], [8.9, 1.499, 12.769], [8.275, 7.118, 6.799], [8.728, 7.163, 9.89], [1.872, 9.206, 10.619], [4.267, 8.167, 5.356], [3.259, 9.254, 6.106], [3.869, 7.798, 8.474], [1.657, 8.867, 5.995], [5.261, 3.991, 6.109], [6.918, 2.749, 14.022], [8.57, 5.646, 10.345], [9.021, 6.934, 16.324], [4.216, 2.88, 5.484], [6.477, 10.108, 9.908], [7.554, 2.352, 12.627], [9.187, 4.484, 11.242], [3.617, 3.169, 10.037], [1.594, 2.156, 5.878], [10.28, 0.24, 6.231], [2.362, 7.375, 8.902], [4.94, 8.007, 9.773], [0.301, 10.294, 12.293], [8.092, 7.309, 8.419], [8.326, 1.568, 9.495], [1.887, 3.775, 11.702], [6.601, 1.581, 11.564], [3.715, 9.208, 7.676], [7.41, 7.006, 16.016], [7.665, 7.998, 10.73], [5.203, 6.975, 6.035], [10.26, 5.021, 12.305], [8.313, 3.641, 8.003], [6.89, 7.75, 17.389], [6.935, 9.096, 13.631], [0.012, 2.103, 8.029], [10.341, 7.467, 10.049], [4.516, 6.73, 7.475], [3.172, 1.799, 6.155], [5.078, 5.465, 5.409], [3.427, 1.845, 7.766], [1.728, 5.212, 14.024], [9.969, 3.528, 10.142], [3.462, 0.288, 5.599], [4.916, 3.97, 7.722], [5.242, 2.758, 16.298], [6.208, 10.28, 14.411], [9.313, 2.744, 8.897], [9.628, 0.18, 13.337], [0.502, 9.185, 8.337], [2.386, 3.0, 15.993], [4.193, 4.347, 21.831], [1.716, 2.591, 23.589], [4.525, 6.096, 23.643], [9.775, 2.589, 23.644], [1.716, 6.094, 23.59], [9.193, 2.991, 16.195], [7.248, 4.521, 19.54], [3.082, 9.593, 22.116], [6.965, 9.595, 23.588], [5.67, 7.842, 23.218], [0.418, 4.339, 23.219], [4.192, 0.844, 21.832], [1.665, 7.844, 21.63], [0.418, 7.84, 23.218], [5.595, 5.985, 19.29], [0.275, 1.302, 17.543], [0.421, 0.84, 23.219], [8.333, 9.592, 22.116], [0.51, 2.918, 13.819], [5.282, 2.144, 19.111], [9.445, 0.841, 21.831], [9.158, 2.414, 18.251], [6.915, 7.84, 21.631], [7.863, 0.839, 18.006], [1.716, 9.592, 23.589], [2.806, 9.69, 20.074], [6.967, 6.095, 23.59], [9.38, 4.419, 18.863], [2.614, 2.775, 19.656], [6.827, 7.976, 19.446], [7.931, 2.557, 20.048], [4.003, 6.154, 15.182], [1.911, 7.972, 19.478], [1.018, 4.094, 19.651], [3.081, 6.096, 22.116], [5.668, 0.842, 23.218], [4.524, 9.592, 23.643], [6.963, 2.592, 23.588], [6.58, 0.747, 19.568], [3.876, 2.625, 17.769], [9.776, 6.09, 23.641], [1.665, 4.343, 21.633], [2.95, 5.912, 20.015], [8.332, 2.59, 22.117], [8.332, 6.091, 22.116], [4.522, 2.596, 23.644], [5.579, 9.537, 19.266], [2.964, 0.846, 17.823], [10.269, 0.423, 14.806], [9.443, 4.338, 21.832], [0.116, 2.319, 19.78], [3.082, 2.595, 22.116], [6.915, 0.842, 21.632], [3.51, 7.473, 18.233], [5.667, 4.344, 23.22], [0.489, 2.127, 15.668], [6.912, 4.344, 21.633], [0.701, 9.375, 18.766], [1.665, 0.845, 21.631], [9.443, 7.842, 21.829], [10.265, 5.919, 17.596], [8.061, 6.286, 19.977], [0.488, 6.477, 19.314], [1.548, 0.734, 19.233], [3.77, 4.789, 17.748], [4.194, 7.844, 21.83], [9.775, 9.59, 23.643], [7.004, 3.527, 15.866], [7.941, 3.757, 11.897], [2.536, 5.122, 15.931], [8.065, 9.475, 19.99], [7.011, 0.222, 16.234], [1.243, 6.576, 16.441], [9.259, 9.257, 17.725], [5.08, 5.218, 13.143], [1.052, 4.331, 17.649], [3.459, 7.91, 14.18], [1.645, 4.665, 9.134], [7.281, 3.618, 17.824], [4.005, 0.989, 14.5], [2.444, 1.151, 11.401], [4.264, 9.535, 17.306], [0.379, 7.614, 14.292]]}, "structure_after_r2SCAN": {"cell_angstrom": [10.5, 10.5, 29.0], "elements": "Si Si O O O O Si Si O Si Si Si O O Si O O O O O Si Si Si O Si Si O O Si Si O Si O O O O O Si Si O O O O O O O O O O O Si O Si O O O Si O O O Si O O O O O O O O Si Si O O O O O O O O Hf Hf O Hf Hf O O Hf O O Hf Hf O O O Hf O O O O O O O Hf O O Hf Hf Hf Hf O O Hf Hf O O O Hf Hf O O O O O O Hf O O Hf Hf O O O O Hf O O Hf O O O Hf O Hf O Ag O Ag Tl O Ag Tl O Tl O Ag Tl", "tags": "010100010111011111010101011000001110111100011011101101011010000110011010122222112222222112211212121211111112222112212221112122121212211111221111111111111111", "positions_angstrom": [[0.085, 1.847, 6.427], [1.116, 8.324, 9.54], [5.733, 1.923, 9.09], [3.916, 2.693, 12.732], [9.48, 2.924, 5.796], [9.494, 8.159, 6.367], [8.336, 3.964, 6.423], [3.678, 6.364, 18.642], [6.788, 7.422, 6.137], [2.953, 2.681, 11.496], [6.824, 1.149, 9.976], [1.686, 10.365, 11.86], [6.843, 3.628, 5.848], [2.576, 9.916, 13.086], [6.177, 8.741, 10.581], [6.519, 5.754, 15.504], [5.852, 8.98, 12.15], [8.342, 9.604, 13.187], [8.656, 5.58, 6.318], [6.668, 8.1, 14.528], [0.212, 9.227, 6.718], [0.912, 4.186, 12.939], [4.4, 2.756, 8.695], [8.723, 1.675, 12.883], [8.275, 7.118, 6.799], [8.701, 7.164, 9.899], [1.772, 9.221, 10.663], [4.267, 8.167, 5.356], [3.259, 9.254, 6.106], [3.869, 7.798, 8.474], [1.657, 8.867, 5.995], [5.261, 3.991, 6.109], [6.655, 3.01, 13.873], [8.55, 5.64, 10.292], [8.643, 7.174, 16.118], [4.216, 2.88, 5.484], [6.546, 10.075, 9.739], [7.336, 2.416, 12.573], [9.053, 4.435, 11.194], [3.612, 3.205, 10.019], [1.594, 2.156, 5.878], [10.28, 0.24, 6.231], [2.362, 7.375, 8.902], [4.927, 8.013, 9.746], [0.094, 10.458, 12.192], [8.092, 7.309, 8.419], [8.329, 1.56, 9.478], [1.851, 3.929, 11.598], [6.529, 1.461, 11.531], [3.715, 9.208, 7.676], [7.03, 7.259, 15.876], [7.616, 7.973, 10.746], [5.203, 6.975, 6.035], [10.047, 4.904, 12.352], [8.313, 3.641, 8.003], [6.517, 7.967, 17.257], [6.744, 9.358, 13.501], [0.012, 2.103, 8.029], [10.317, 7.463, 10.045], [4.516, 6.73, 7.475], [3.172, 1.799, 6.155], [5.078, 5.465, 5.409], [3.427, 1.845, 7.766], [1.536, 5.263, 13.932], [9.947, 3.525, 10.143], [3.462, 0.288, 5.599], [4.916, 3.97, 7.722], [4.916, 3.091, 16.166], [6.113, 10.67, 14.151], [9.313, 2.744, 8.897], [9.463, 0.307, 13.304], [0.502, 9.185, 8.337], [2.039, 3.261, 15.982], [3.811, 4.704, 21.681], [1.335, 2.949, 23.439], [4.144, 6.454, 23.493], [9.394, 2.947, 23.493], [1.335, 6.451, 23.44], [8.96, 3.255, 15.996], [6.868, 4.859, 19.383], [2.701, 9.951, 21.966], [6.584, 9.952, 23.437], [5.289, 8.2, 23.067], [0.037, 4.696, 23.068], [3.811, 1.202, 21.682], [1.284, 8.202, 21.48], [0.036, 8.197, 23.067], [5.215, 6.313, 19.184], [-0.055, 1.585, 17.446], [0.04, 1.197, 23.069], [7.952, 9.95, 21.966], [0.594, 2.793, 13.63], [5.008, 2.571, 18.996], [9.064, 1.198, 21.681], [8.845, 2.771, 18.108], [6.534, 8.197, 21.48], [7.519, 1.219, 17.85], [1.335, 9.949, 23.439], [2.465, 10.037, 19.935], [6.585, 6.452, 23.44], [9.089, 4.772, 18.703], [2.282, 3.135, 19.537], [6.463, 8.329, 19.292], [7.602, 2.918, 19.885], [3.656, 6.47, 15.162], [1.572, 8.338, 19.328], [0.677, 4.458, 19.519], [2.7, 6.453, 21.966], [5.286, 1.2, 23.068], [4.143, 9.95, 23.493], [6.582, 2.949, 23.438], [6.242, 1.092, 19.414], [3.55, 2.951, 17.678], [9.394, 6.448, 23.491], [1.284, 4.7, 21.483], [2.562, 6.26, 19.858], [7.95, 2.947, 21.967], [7.951, 6.448, 21.966], [4.141, 2.954, 23.494], [5.243, 9.905, 19.025], [2.664, 1.179, 17.754], [10.093, 0.486, 14.784], [9.061, 4.696, 21.682], [-0.212, 2.677, 19.633], [2.701, 2.952, 21.966], [6.534, 1.199, 21.482], [3.171, 7.812, 18.073], [5.286, 4.701, 23.069], [0.217, 2.292, 15.573], [6.531, 4.702, 21.483], [0.367, 9.728, 18.616], [1.284, 1.202, 21.481], [9.062, 8.199, 21.679], [9.908, 6.273, 17.448], [7.685, 6.62, 19.823], [0.109, 6.906, 19.131], [1.223, 1.077, 19.123], [3.447, 5.108, 17.637], [3.812, 8.202, 21.679], [9.394, 9.948, 23.492], [6.675, 3.81, 15.708], [7.719, 3.709, 11.643], [2.179, 5.395, 15.878], [7.69, 9.825, 19.829], [6.768, 0.546, 16.058], [0.85, 6.871, 16.196], [8.971, 9.676, 17.472], [4.66, 5.539, 13.168], [0.778, 4.754, 17.536], [3.141, 8.246, 14.217], [1.627, 4.682, 9.092], [7.033, 4.003, 17.632], [3.803, 1.122, 14.544], [2.189, 1.273, 11.175], [3.957, 9.852, 16.968], [0.049, 7.642, 14.001]]}, "run_times": ["melt and quench of 2 cells with the learned potential PET-MAD, 64 runs (156 atoms): 1,989 to 6,281 s each on 4 vCPUs (AMD EPYC, Intel Xeon).", "r²SCAN relaxation, 124 runs (156 atoms): 122 to 889 s each on 16 vCPUs (AMD EPYC, Intel Xeon).", "HSE06 single point, 4 runs (156 atoms): 450 to 810 s each on 16 vCPUs (AMD EPYC, Intel Xeon)."]}